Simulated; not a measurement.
{"film": "amorphous InGaZnO₄ of low density (5.53 g/cm³)", "defect": "one H in an oxygen vacancy", "method": "Plane-wave PAW DFT in VASP 6.6.1, with the potentials In_d, Ga_d_GW, Zn, O and H, at 450 eV, in a periodic amorphous cell of about 72 metal atoms, made self-consistent at the one k-point (¼, ¼, ¼). Each run begins with a rough one in PBEsol, which in a charged cell gives a BRMIX warning, as it starts from neutral atoms. Every run is a single point at a structure that r²SCAN relaxed in our DFT code, in a cell that a learned potential had quenched. A defect's structure is a minimum from a search about one site. It needn't be the lowest there, nor its charge the stable one. The cell has one defect for about 100 O, and a uniform background cancels any charge. Its O are matched to the perfect film's by the least movement, which also names any vacant site, and a distance from the defect is from the nearest of that site and its H. r²SCAN and LAK are meta-GGAs, and HSE06 is a screened hybrid. A shift is a core electron's binding energy, as XPS sees it, less its element's mean in the perfect cell. An initial-state shift has no hole, and is that of the depth of r²SCAN's 1s level, for the metals too. A shift with the hole comes from the cost in total energy of taking an electron from one atom's O 1s, In 3d, Ga 2p or Zn 2p shell and out of the cell, while the valence electrons relax, without spin, and the atoms and the other core electrons are held. That cost less the 1s level's depth is set against its mean over eight O, or two atoms of that metal, drawn at random from the perfect cell, and the difference is added to the initial-state shift. A defect's cell is aligned with the perfect one on the levels of the half of the atoms that lie furthest from the defect. The atoms described are any hydroxyl's O, the nearest metal to any H on metal and, where electrons are trapped, the nearby metal or pair of metals whose spheres gain most s electrons in r²SCAN. Beside an H, those must also match the metals that hold the electrons in our DFT code. If that leaves no O or no metal, the most changed one is added, which is that within 4 Å whose 1s level the defect moves most, up or down. In, Ga and Zn count as bonded to O within 2.65, 2.35 and 2.5 Å, and to H within 2.45, 2.2 and 2.25, and H to O within 1.3.", "film's_making": "The film is modelled by 8 cubic, periodic and stoichiometric cells of 168 atoms, with no surface and no hydrogen of their own. A learned potential cooled each from a melt, at 10 K/ps from 1,900 to 700 K, in a swollen box that it then released, which left it less dense, with wider voids. r²SCAN relaxed the cells to zero pressure, though a cube keeps a shear stress of about 1 GPa, and aged them: it put a vacancy (neutral, and +2) or a proton at each O, or a hydride beside each metal atom, relaxed, undid that and relaxed again, and kept any form that was over 0.04 eV lower with no O–O or metal–metal bond. A wider search can still find lower ones. A sputtered or ALD film isn't made so, and its structure may differ.", "known_errors": "An initial-state shift can have the wrong sign beside a defect: in our first 450 or so defects, r²SCAN's hole added 0.4 to 1.0 eV at a hydroxyl, and took 0.3 to 1.0 eV from a metal with trapped electrons, 0.2 ± 0.1 from a hydride's metal and 0.1 ± 0.2 from an O beside a vacancy. Beside a charged defect that was alone, with no free carriers, the shifts would be roughly 0.2 eV higher for each positive charge and lower for each negative one, which can be 100% of them, and that isn't added. The few drawn atoms leave the zero of the shifts with a hole unsure by about 0.04 eV, or 8% of a shift of 0.5 eV. In five defects' cells, a cutoff of 600 eV or four k-points moved r²SCAN's shifts by at most 0.01 eV, or 2% of their mean size. Between gases, such shifts were within about 5% of those of PySCF with all electrons, though each metal had only two or three gases. No larger cell was tried, and no second code has repeated a film.", "lab_check": "Against hydroxyls' measured O 1s shifts in eight crystalline hydroxides and oxyhydroxides, r²SCAN's were 14% (0.16 eV) off on average, mostly too small, which passes our bar of 25%. LAK's and HSE06's were 12% off. In amorphous InGaZnO₄, ZnGa₂O₄ and ZnAl₂O₄, seven separations of O 1s from a metal's line, less the same in that metal's own oxide, were 92% (0.23 eV) off in r²SCAN, which misses that bar, though the sources themselves scatter by 0.1 to 0.3 eV. The shifts of metal–metal bonds in GaSe and InSe had the right sign and were 33% too small, but are too few for a test. No shift at a vacancy or a hydride was checked.", "series": "XPS shifts: single H atoms in oxygen vacancies in amorphous InGaZnO₄ of low density (5.53 g/cm³)", "cell": {"name": "cell 6, site 156", "atoms_with_no_defect": "In24 Ga24 Zn24 O96", "side_Å": 13.27, "film's_density_g/cm³": 5.53}, "charge": "+1", "hydrogen_is": "H on metal", "metals_about_the_vacant_site_in_the_perfect_film": "In3Zn", "atoms_within_4_Å_of_the_defect_or_described_below,_by_their_numbers_in_this_cell,_xyz_in_Å": "the vacant site: -1.01 0.60 0.64; H 167: 0.00 0.00 0.00; Zn 61: 1.28 -1.21 0.00; In 23: -0.12 1.75 -0.46; O 131: -2.18 1.83 -0.05; In 22: -1.58 -1.13 2.28; O 94: 0.61 -1.74 1.80; O 101: 0.59 2.55 1.41; O 73: 0.96 -1.58 -1.93; O 113: 1.99 1.57 -0.98; O 133: -1.66 -2.12 0.48; In 5: -3.54 1.59 1.45; In 19: -0.54 2.08 3.08; O 117: -0.66 0.12 3.62; O 107: -3.49 -0.31 2.16; Zn 56: 2.54 1.87 0.98; Zn 53: 2.21 0.21 -2.45; O 142: -2.44 2.93 2.62; O 137: 2.67 0.34 2.07; O 95: -1.69 -0.34 -3.08; Zn 58: -2.64 2.83 -1.59; O 89: 3.30 -1.37 -0.08; O 85: -0.70 2.85 -2.21; Zn 67: -0.19 -3.51 1.00; Ga 47: -3.07 -2.15 -0.68; Ga 33: 1.97 -1.18 2.89; O 162: -4.10 -0.75 -1.30; In 3: -0.74 -2.20 -3.16", "about_this_form": ["A wider search in r²SCAN has since found a lower form at this site and charge."], "atoms": [{"line": "O 1s of atom 89", "is": "the most changed O within 4 Å", "neighbours_(and_how_many_O_each_metal_has)": "Ga at 1.85 Å (4 O), Zn at 2.03 Å (3 O), In at 2.07 Å (5 O)", "from_the_defect_Å": 3.57, "in_the_perfect_film": "Ga at 1.80 Å (4 O), In at 2.00 Å (5 O)", "moved_from_there_Å": 0.2, "initial-state_shift_in_r²SCAN_eV": -0.12, "of_which_the_change_from_the_perfect_film_eV": 0.96, "shift_with_the_hole_eV": {"r²SCAN": -0.21, "LAK": -0.18, "HSE06": -0.19}}, {"line": "Zn 2p of atom 61", "is": "the nearest metal to an H on metal", "neighbours": "O at 1.99, 1.99 and 2.03 Å; H at 1.76 Å; nearest metal Ga at 2.89 Å", "from_the_defect_Å": 1.76, "in_the_perfect_film": "O at 1.94, 1.98, 2.05 and 2.07 Å; nearest metal Zn at 2.83 Å", "moved_from_there_Å": 1.26, "initial-state_shift_in_r²SCAN_eV": 0.78, "of_which_the_change_from_the_perfect_film_eV": 0.24, "shift_with_the_hole_eV": {"r²SCAN": 0.52, "LAK": 0.56, "HSE06": 0.5}}], "other_atoms_within_4_Å": {"columns": "the atom (and its neighbours), its distance from the defect in Å, its initial-state shift in r²SCAN, and the change in that from the perfect film, in eV", "rows": ["In 23 (4 O and 1 H, was 6 O) 1.82 0.24 0.11", "O 131 (In2Zn) 1.83 -0.29 -0.07", "In 22 (5 O, was 6 O) 2.45 -0.08 0.29", "O 94 (InGaZn2) 2.58 0.11 0.10", "O 101 (In3Zn) 2.65 0.51 0.27", "O 73 (InGaZn2) 2.67 0.14 -0.44", "O 113 (In2Zn2) 2.71 0.28 -0.09", "O 133 (InGaZn, was InGaZn2) 2.74 -0.26 -0.18", "In 5 (4 O, was 5 O) 2.83 0.18 0.10", "In 19 (4 O) 2.90 0.34 0.37", "O 117 (In2Zn) 3.04 0.23 0.42", "O 107 (In2Zn) 3.04 -0.22 0.25", "Zn 56 (4 O) 3.31 0.39 0.18", "Zn 53 (5 O) 3.31 -0.02 0.09", "O 142 (In2Ga) 3.38 0.60 0.62", "O 137 (Ga2Zn) 3.40 -0.07 0.20", "O 95 (In2Ga) 3.53 0.15 -0.12", "Zn 58 (4 O) 3.55 -0.13 -0.08", "O 85 (In3Zn) 3.64 0.27 0.02", "Zn 67 (5 O) 3.65 -0.12 0.05", "Ga 47 (4 O) 3.67 0.13 -0.12", "Ga 33 (4 O) 3.69 0.02 0.13", "O 162 (InGa2) 3.89 0.72 -0.03", "In 3 (5 O) 3.92 0.01 -0.12"]}, "initial-state_shifts_in_r²SCAN_of_the_cell's_95_O": {"mean_change_from_the_perfect_film_of_the_14_within_4_Å_eV": 0.14, "greatest_eV": {"here": 0.84, "at_the_same_sites_in_the_perfect_film": 0.86}, "number_over_+0.8_eV": {"here": 2, "at_the_same_sites_in_the_perfect_film": 1}}, "rough_addition_to_the_shifts_beside_the_defect_if_it_were_alone,_with_no_background_or_free_carriers,_as_a_point_charge_in_the_film's_calculated_static_permittivity_eV": 0.23, "mean_seconds_for_one_hole_on_16_vCPUs,_with_the_last_two_starting_from_r²SCAN's_orbitals": {"the start in PBEsol": 274, "r²SCAN": 478, "LAK": 602, "HSE06": 2932}, "run_times": ["r²SCAN ground state, with core levels and field gradients, in VASP, 2 runs (168 atoms): 847 to 865 s each on 16 vCPUs (AMD EPYC, Intel Xeon).", "single points with a core hole in r²SCAN, then LAK, then HSE06, in VASP, 2 runs (168 atoms): 3,908 to 4,667 s each on 16 vCPUs (AMD EPYC).", "LAK ground state, with core levels and field gradients, in VASP (168 atoms): 951 s on 16 vCPUs (AMD EPYC).", "HSE06 ground state, with core levels and field gradients, in VASP (168 atoms): 2,685 s on 16 vCPUs (Intel Xeon)."]}